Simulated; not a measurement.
{"formula": "CuFeSe2", "space_group": "P-42m", "property": "relaxed structure and ground state", "method": {"name": "HSEsol", "program": "dft", "in_general": "The crystal is relaxed with density functional theory in a plane-wave PAW code, using HSEsol, a hybrid of PBEsol with a quarter of exact exchange at short range, with spin. DFT starts from a learned potential's guess (PET-MAD or PET-OMat) where that lies near the starting structure, and from the starting structure too where the guess goes far. A few collinear magnetic orders are tried wherever a moment survives, and the relaxation keeps the starting symmetry unless such an order lowers it. All this is at 0 K, for perfectly ordered crystals, without zero-point energy, spin–orbit coupling, a Hubbard U or long-range dispersion forces. Here r²SCAN relaxes each crystal first and searches its magnetic orders. HSEsol then relaxes it again on a coarser k-mesh, and its energy is corrected to the usual mesh by the change that r²SCAN shows between the two. In HSE06, where we tested it, that leaves an error of about 2 meV per atom in an insulator, and up to 20 in a metal. Where both functionals give a crystal no moments and a gap of over 0.15 eV, and r²SCAN shows that the coarser mesh displaces its structure, that is corrected in the same way.", "caveats": ["HSEsol keeps HSE06's screening length, which HSE06's authors chose partly by its agreement with 13 solids' measured band gaps, and this crystal may have been among them.", "X-rays barely tell Cu from Fe. Here Fe is on two sites in equal numbers, as Mössbauer spectra show. The structure was published in P-42c, but lies within 0.1 Å of one in P-42m with half the cell."]}, "caution": "Some of these results are doubtful; see the notes after them.", "values": {"volume_Å3_per_atom": 21.55, "density_g_per_cm3": 5.34, "formation_energy_eV_per_atom": -0.444, "band_gap_eV": 1.53, "least_direct_gap_eV": 1.57, "magnetic_order": "antiferromagnetic", "net_spin_moment_μB_per_formula_unit": 0.0, "largest_atomic_spin_moment_μB": 3.57}, "structure": {"cell": {"a": 5.538, "c": 5.62}, "sites": [["Cu", "2e", 0.5, 0, 0], ["Fe", "1a", 0, 0, 0], ["Fe", "1c", 0, 0, 0.5], ["Se", "4n", 0.2454, 0.2454, 0.2527]], "relaxed_in": "HSEsol", "starting_structure": "a guess, made by exchanging Cu and Fe in an entry of the Crystallography Open Database", "before_relaxation": {"space_group": "P-42c", "cell": {"a": 5.53, "c": 11.049}, "sites": [["Fe", "2a", 0, 0, 0.25], ["Fe", "2e", 0, 0, 0], ["Cu", "4m", 0, 0.5, 0.0001], ["Se", "8n", 0.2487, 0.2597, 0.1254]]}}, "notes_on_the_results": {"notes": ["Relaxed CuFeSe₂: space group P-42m, 8 atoms in the primitive cell, 21.55 Å³ per atom, 5.34 g/cm³", "The crystal began in space group P-42c with 16 atoms in the primitive cell, and ended within 0.03 Å of this higher symmetry.", "Neighbours: Cu has 4 Se at 2.42 Å and 2 Fe at 2.77 Å [CuSe₄ tetrahedron]. Fe1 has 4 Se at 2.39 Å, 4 Cu at 2.77 Å and 2 Fe at 2.81 Å [FeSe₄ tetrahedron]. Fe2 has 4 Se at 2.37 Å and 2 Fe at 2.81 Å [FeSe₄ tetrahedron]. Se has 2 Fe at 2.37 and 2.39 Å and 2 Cu at 2.42 Å. The shortest Cu–Cu distance is 3.92 Å.", "DFT ends in this structure both from the starting structure and from a learned potential's guess.", "Formation energy: −0.444 eV per atom, from fcc Cu (space group Fm-3m), ferromagnetic bcc Fe (space group Im-3m) and trigonal Se (space group P3_121).", "Magnetism: antiferromagnetic, with no net moment. Spins are opposed in all of the Fe1–Fe2 pairs at 2.81 Å. The spins form alternating (102) layers, 2.5 Å apart. The moments within atomic spheres, whose radii are about 0.4 of each atom's shortest bond and so grow with it, are Fe2 ±3.57; Fe1 ±3.47; Cu ±0.04 and 0.00 μB. r²SCAN searched the magnetic orders from 16 collinear starts, and its best with opposed spins was then relaxed in HSEsol, as were parallel spins. In HSEsol it lies 408 meV per Fe below them, give or take 80 on these k-meshes. Only one of the two has a gap, so they may differ in the state of their orbitals and not just in the coupling of their spins. So that difference isn't given as the energy between orders. In r²SCAN itself, the best order with opposed spins lies 374 meV per Fe below parallel spins.", "r²SCAN had relaxed the crystal to 21.46 Å³ per atom.", "In our tests HSE06 gave gaps of over 1 eV to several magnetic chalcogenides of V to Ni that may really be metals. So this one's gap may be false too, and its energy and structure are less sure than usual.", "The first relaxation, in r²SCAN, removed the written distortion, so HSEsol was also started from the starting structure. That start ended within 4 meV per atom of the first, which is too near to rank them on these k-meshes. The first one's result is given.", "Band gap (HSEsol): 1.53 eV, indirect. The least direct gap is 1.57 eV. That is in the zone of the magnetic cell, which is twice as large as the crystal's primitive cell and folds its bands. On this structure r²SCAN's gap is 0.56 eV, and its least direct gap is 0.84 eV."], "on_the_method": {"caveats": ["In our tests HSE06 gave gaps of over 1 eV to several magnetic chalcogenides of V to Ni that may really be metals. So this one's gap may be false too, and its energy and structure are less sure than usual."]}}, "run_times": {"this_calculation": ["The learned potential PET-OMat, first guess at the structure, which DFT may not use (16 atoms): 8 s on 4 vCPUs (Intel Xeon).", "r²SCAN single point, 27 runs: from 8 s (16 atoms, 8 k-points, spin-polarised) to 89 s (16 atoms, 128 k-points, spin-polarised, light settings) on 4 vCPUs (AMD EPYC), summing to 14 min.", "r²SCAN single point, 27 runs (spin-polarised): from 20 s (16 atoms, 75 k-points, light settings) to 1.7 min (16 atoms, 100 k-points, light settings) on 16 vCPUs, summing to 22 min.", "r²SCAN relaxation, 7 runs: from 17 s (16 atoms, 75 k-points, spin-polarised, 4 steps) to 4.0 min (32 atoms, 32 k-points, spin-polarised, 6 steps) on 16 vCPUs, summing to 8.9 min.", "HSEsol single point, 4 runs (32 atoms, spin-polarised): from 4.5 min (4 k-points) to 8.9 min (8 k-points) on 32 vCPUs, summing to 28 min.", "HSEsol single point, 4 runs (16 atoms, spin-polarised): from 2.5 min to 16 min (both of those: 8 k-points) on 16 vCPUs, summing to 38 min.", "PBEsol+U single point, 4 runs (spin-polarised): from 8 s (16 atoms, 8 k-points) to 17 s (32 atoms, 4 k-points) on 4 vCPUs (AMD EPYC), summing to 49 s.", "PBEsol+U single point, 5 runs (16 atoms, 8 k-points, spin-polarised): 16 s to 1.7 min each on 4 vCPUs (AMD EPYC), summing to 3.1 min.", "PBEsol+U search for the lowest filling of the orbitals, 2 runs (16 atoms, 8 k-points, spin-polarised, light settings): 98 s to 2.1 min each on 4 vCPUs (AMD EPYC).", "HSEsol relaxation, 2 runs (32 atoms, spin-polarised): 14 min (4 k-points, 4 steps) and 31 min (8 k-points, 6 steps) on 32 vCPUs.", "HSEsol relaxation, 2 runs (16 atoms, spin-polarised): 15 min (8 k-points, 8 steps) and 24 min (16 k-points, 6 steps) on 16 vCPUs.", "r²SCAN single point with band energies, 3 runs (16 atoms, 144 k-points, spin-polarised): from 28 s (bands at 19 k-points) to 89 s (bands at 86 k-points) on 16 vCPUs, summing to 2.5 min.", "HSEsol single point with band energies (16 atoms, 24 k-points, bands at 6 k-points, spin-polarised): 9.8 min on 16 vCPUs (Intel Xeon).", "Together these used 73 vCPU-hours."]}}